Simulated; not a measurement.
{"formula": "FeSO4·H2O", "space_group": "C2/c", "property": "relaxed structure and ground state", "method": {"name": "LAK", "program": "VASP 6.6.1", "in_general": "The crystal is relaxed with density functional theory in VASP, a plane-wave PAW code, using LAK, a meta-GGA functional, with spin. DFT starts from a learned potential's guess (PET-MAD or PET-OMat) where that lies near the starting structure, and from the starting structure too where the guess goes far. A few collinear magnetic orders are tried wherever a moment survives, and the relaxation keeps the starting symmetry unless such an order lowers it. All this is at 0 K, for perfectly ordered crystals, without zero-point energy, spin–orbit coupling, a Hubbard U or long-range dispersion forces. VASP gives the energies, forces and stresses, and our own optimiser moves the atoms and the cell, with the stress corrected for the finite cutoff."}, "structure": {"cell": {"a": 7.13, "b": 7.507, "c": 7.637, "beta": 116.17}, "sites": [["Fe", "4c", 0.25, 0.25, 0], ["H", "8f", 0.0807, 0.0251, 0.7053], ["S", "4e", 0, 0.4037, 0.25], ["O", "4e", 0, 0.8977, 0.25], ["O", "8f", 0.0173, 0.2925, 0.0996], ["O", "8f", 0.1885, 0.4796, 0.8401]], "relaxed_in": "LAK", "starting_structure": "a measured one from the Crystallography Open Database", "before_relaxation": {"space_group": "C2/c", "cell": {"a": 7.116, "b": 7.518, "c": 7.599, "beta": 116.31}, "sites": [["Fe", "4c", 0.25, 0.25, 0], ["H", "8f", 0.0475, 0.0166, 0.6871], ["S", "4e", 0, 0.3962, 0.25], ["O", "4e", 0, 0.8989, 0.25], ["O", "8f", 0.0289, 0.2839, 0.1058], ["O", "8f", 0.1868, 0.4918, 0.8499]]}}, "values": {"volume_Å3_per_atom": 10.19, "density_g_per_cm3": 3.08, "formation_energy_eV_per_atom": -1.416, "band_gap_eV": 1.49, "least_direct_gap_eV": 1.49, "magnetic_order": "antiferromagnetic", "net_spin_moment_μB_per_formula_unit": 0.0, "largest_atomic_spin_moment_μB": 3.45}, "measured": ["Measured at 298 K: a = 7.116 Å, b = 7.518 Å, c = 7.599 Å and β = 116.31° (Kaduk, Acta Crystallographica B, 2002; COD 2103101). The relaxed volume is 0.7% larger. In the measured cell, the relaxed fractional coordinates put every atom but H within 0.13 Å of its measured place, and every H within 0.23 Å. A measured place of H is often rough, above all where it was found with X-rays, which hardly see H and put it too near the atom that it is bonded to."], "notes_on_the_results": {"notes": ["Relaxed FeSO₄·H₂O: space group C2/c, 18 atoms in the primitive cell, 10.19 Å³ per atom, 3.08 g/cm³", "Neighbours: Fe has 6 O (2 at 2.05, 2 at 2.13 and 2 at 2.25 Å) [FeO₆ octahedron, angles 85 to 95°]. H has 1 O at 0.98 Å, and faces 1 O at 1.86 Å (O–H···O 152°). S has 4 O (2 at 1.47 and 2 at 1.49 Å). O1 has 2 H at 0.98 Å (107° apart) and 2 Fe at 2.25 Å (Fe–O–Fe 121°). O2 has 1 S at 1.47 Å and 1 Fe at 2.13 Å (S–O–Fe 135°). O3 has 1 S at 1.49 Å and 1 Fe at 2.05 Å (S–O–Fe 133°). The shortest Fe–Fe distance is 3.91 Å.", "DFT ends in this structure both from the starting structure and from a learned potential's guess.", "Formation energy: −1.416 eV per atom, from ferromagnetic bcc Fe (space group Im-3m), H₂ molecules, orthorhombic S₈ (space group Fddd) and O₂ molecules.", "Magnetism: antiferromagnetic, with no net moment. Spins are opposed in all of the Fe–Fe pairs at 3.91 Å and in all at 5.18 Å. The spins form alternating (100) layers, 3.2 Å apart. The moments within atomic spheres, whose radii are about 0.4 of each atom's shortest bond and so grow with it, are Fe ±3.45, O3 ±0.03 μB.", "This is the lowest state found from ten collinear starts. On the structure relaxed from parallel spins, rougher runs with fewer k-points give the states these energies in meV per Fe, by the share of Fe–Fe pairs that are opposed: this order (all at 3.91 Å and all at 5.18 Å), −7.0; all at 3.91 Å and none at 5.18 Å, −6.4; half at 3.91 Å and all at 5.18 Å, −2.7; half at 3.91 Å and half at 5.18 Å, −1.8; parallel, 0. With the full k-points, and relaxed only where that promised a gain, this state lies 11.7 meV per Fe below parallel spins. Relaxing this order promised next to no gain, so its structure is the one to which the parallel start relaxed. The list leaves out further states, from −1.7 up.", "Band gap (LAK): 1.49 eV, direct. That is in the zone of the magnetic cell, which is twice as large as the crystal's primitive cell and folds its bands."]}, "run_times": {"this_calculation": ["VASP, LAK single point, 12 runs (light settings): from 96 s (18 atoms, 32 k-points) to 21 min (36 atoms, 16 k-points, spin-polarised) on 4 vCPUs, summing to 94 min.", "VASP, LAK single point, 7 runs (spin-polarised): from 6.9 min (18 atoms, 128 k-points) to 26 min (36 atoms, 64 k-points) on 16 vCPUs, summing to 89 min.", "The learned potential PET-OMat, finite-difference Hessian to precondition DFT's relaxation, 2 runs (18 atoms): 12 s each on 4 vCPUs (AMD EPYC).", "VASP, LAK relaxation, 2 runs (18 atoms, spin-polarised): 17 min (18 k-points, 9 steps) and 23 min (32 k-points, 7 steps) on 16 vCPUs.", "VASP, LAK single point with band energies (36 atoms, 64 k-points, bands at 92 k-points, spin-polarised): 58 min on 32 vCPUs (AMD EPYC).", "Together these used 72 vCPU-hours."]}}